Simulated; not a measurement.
{"title": "A matched pair for the selective deposition of HfO₂: HfCl₄, with BuPO₃H₂ as the inhibitor, on oxidised Ru and on SiO₂", "precursor": "HfCl₄ [hafnium tetrachloride]", "inhibitor": "BuPO₃H₂ [butylphosphonic acid]", "co-reactant": "H₂O [water]", "series": ["Selective deposition: HfCl₄ [hafnium tetrachloride], after BuPO₃H₂ [butylphosphonic acid], on two surfaces. The first is each member in turn, and the second is amorphous SiO₂ with 4.1 OH per nm²", "Selective deposition: HfCl₄ [hafnium tetrachloride], after each inhibitor, on two surfaces. The first is a disordered RuO₂ layer on Ru(0001), with 3.8 OH per nm² (a model of ruthenium's native oxide), and the second is amorphous SiO₂ with 4.1 OH per nm²"], "method": "Plane-wave PAW DFT, on periodic slabs. Learned potentials quenched any glass and proposed the poses and paths, and r²SCAN+rVV10 refined the lowest, so it gives the structures, bond lengths and charges. The other functionals' energies are single points on those structures, with hybrids only where the slab has a gap. A lower pose or path may exist, and only a few sorts of first reaction were searched. On a layer those were up to three sorts at what is left of the surface, and one attack on the inhibitor.", "known_errors": "Such calculations failed our test of whether they predict a measured selectivity. A kinetic rule, which we fixed beforehand, turned their energies into a call of growth on one surface, on the other, or with no selectivity. It was right for 22 of 50 published cases (44%), where always saying “no selectivity” is right for 25. Of the 25 selective cases it got 6 and had 3 backwards, and it called 9 of the other 25 selective. Where all the functionals agreed it was right for 19 of 38. On 24 further cases it got 11, as does that same guess. This tests the slabs, the energies and that rule together, and says nothing of any one energy's accuracy. The simpler comparisons of rates that are given here weren't tested themselves, and neither they nor the methods' agreement should be read as a forecast of whether or where a film grows. Each surface is one small, ideal patch, which is taken to stay as it is. A rate is that of the most reactive site that was found, however scarce, so a face with few such sites can seem as reactive as one with many. Steps, grain boundaries, dirt, later reactions, the precursor's decomposition in the gas and the growth of nuclei are left out, so a ratio of first steps' rates isn't a film's selectivity. This method's transition states missed our check against measurements: r²SCAN+rVV10 put 18 of 19, mostly of small molecules on silicon and metals, lower against the gas than experiments do, and was off by 0.38 eV on average (76% of their mean size, or 3.7 decades in a rate at 250 °C), and rev-vdW-DF2 by 0.30 eV (59%). A second check judged r²SCAN+rVV10's mean errors by pass marks that we fixed beforehand. Its measurements are mostly of small molecules, and its desorptions mostly of weakly bound ones, near 200 K. The 55 free-energy barriers to desorption from metals were 22% off, mostly too high, which passes, but is no better than guessing one value for all (rev-vdW-DF2 was 30% off, mostly too low, and misses). Without Au and Ag r²SCAN+rVV10's error is 32%, which would miss. The 31 on bare oxides and graphite were 18% off, which passes (rev-vdW-DF2 was 29% off, and misses). The 20 prefactors of desorption were 1.5 decades off, mostly too high, which only just passes, but is no better than guessing one value for all. The 16 free-energy barriers to a first reaction on metals were 26% off, mostly too low, which misses (rev-vdW-DF2 was 26% off, mostly too low, and misses). The 14 free-energy barriers to a layer's decomposition on metals were 51% off, mostly too high, which misses, and is no better than guessing one value for all (rev-vdW-DF2 was 50% off, and misses). The worst was four times too high, in a perfect layer that left its fragments no free site, and 3 more layers gave no value. The 10 chances that a precursor reacts at a collision were 4.2 decades off, too high in 8, which misses, and is no better than guessing one value for all (rev-vdW-DF2 was 4.0 decades off, too high in 8, and misses). About half of those references are our estimates from the dose that saturates a face, whereas the calculation is for its best site. The 12 chances that H₂ or CH₄ reacts at a collision with a metal were 1.6 decades off, too high in 12, which passes (rev-vdW-DF2 was 1.0 decades off, too high in 10, and passes). The 43 full layers' densities were 27% off, which misses. On metals the outcome was right for 42 of 43 molecules that react on heating, and 18 of 27 that leave whole, which misses. Another 5 of its slowest cases hadn't ended. No rate was checked for a precursor of Mo, Ru or Hf, on a native oxide, or for any precursor on a layer. The SiO₂ slab isn't in its lowest form. The values here count from the slab as it was prepared, unless they say otherwise.", "definitions": "Energies are electronic ones, in eV, with no zero-point term. A binding energy, a top and a reaction energy count from the surface and the molecule apart, and are negative where they lie lower. A reaction's top is its highest saddle, or what stands in for one, and its products may lie higher still. Its barrier is that top above the whole molecule's bound state, as it's given. No barrier was searched between that state and the gas or a path's start, so the desorption barrier is taken as the binding's size. A reaction's values are those of the site where its path was followed, and its product may lie lower at another. A table of the fastest reaction's rates takes each method's own fastest at each temperature. But on a layer each reaction's way in from the gas was followed too, and gives the top where it's the harder step. A layer's loss counts from the intact layer, with any co-reactant apart. It's that of one of the better-held molecules, so a weaker one may go sooner, and the last ones later. A method that has no value for it is given r²SCAN+rVV10's in the fates. Those and the uptakes are a freshly dosed layer's, before any co-reactant. A star marks what is bound to the surface, and ·H a molecule or ligand that has taken up a hydrogen.", "rates": {"about": "Rates are by transition-state theory, from each named method's energies on r²SCAN+rVV10's structures, with a value for each temperature. The spread is the range of the methods' logarithms. rev-vdW-DF2 and optB88-vdW are close kin, so their agreement shows little. Gases are ideal, with their translation, rigid rotation, symmetry number and spin. Calculated vibrations are r²SCAN+rVV10's harmonic ones, of the whole molecule and of the surface's light atoms that it engages. A small imaginary one counts as real, and any under 50 cm⁻¹ is raised to that. Vibrations from the clean face are r²SCAN+rVV10's harmonic ones for the same sort of state without the inhibitor, so they leave out any entropy that crowding takes. Estimated vibrations come from a rule of ours, which turns a gas's rigid motions into soft vibrations and is fitted to calculated ones, so their prefactors are only typical ones. On 919 calculated states, most of them outside that fit, it misses the free energy's thermal part by 12% on average (about 13-fold in a rate at 280 °C), and by far more with bulky ligands, so it's shifted to match a like calculated state where there is one. Every site is taken to cover 0.2 nm², to match the calculated one, to ignore its neighbours and to trap each molecule that strikes it while it's empty. Desorption follows from that by detailed balance. “At once” marks a constant over kT/h, about 10¹³ s⁻¹, where this theory fails and no spread is given. A reaction's rate is how fast an unreacted site is converted for good, if that were its only reaction. A product can fall back until its by-product leaves, or until a further step uses it up, which is assumed to take a second. Only the time that a site spends unreacted is counted, so a rate can exceed that step's. A layer's group that leaves as a molecule counts as lost only once it's in the gas. The rate includes the wait for a molecule, so it can't exceed the collisions, and methods that all reach that limit may still differ on the barrier. Tunnelling, other conformers and a weakly bound molecule's free gliding are left out, so the spread isn't the whole error. These are single steps on an ideal face, and not rates of growth.", "celsius": [150, 250, 350], "pressures_Pa": {"precursor": 10, "inhibitor": 100, "co-reactant": 100}}, "surfaces": {"oxidised Ru": {"is": "a disordered RuO₂ layer on Ru(0001), with 3.8 OH per nm² (a model of ruthenium's native oxide)", "note": "This is one patch of 1.6 nm², whose sites differ from each other and from other patches', and it has many forms of much the same energy. Its thickness and oxygen content were set, and not calculated. In r²SCAN+rVV10 some of its Ru have weak moments, which weren't checked against a measurement.", "work_function_eV": {"r²SCAN+rVV10": 5.54}}, "SiO₂": {"is": "amorphous SiO₂ with 4.1 OH per nm²", "note": "This is one patch of 1.5 nm² of one glass, whose sites differ from each other and from other patches'. It has strained small rings, and hollows about 5 Å deep.", "slab's_band_edges_from_the_vacuum_eV": {"r²SCAN+rVV10": {"highest_filled": -8.15, "lowest_empty": -1.93}, "HSE06-D3(BJ)": {"highest_filled": -9.09, "lowest_empty": -1.75}}}}, "precursor_on_the_clean_surfaces": {"SiO₂": {"cell": "1.45 nm², 101 atoms before the gas, 1×1 k-points and 540 eV", "whole_molecule": {"held_by": "2 bonds between its Hf and the face's O and 2 hydrogen bonds between its Cl and the face's H", "shortest_distances_Å": {"its Hf to the face's O": 2.32, "its Cl to the face's H": 2.36}, "its_most_stretched_bond": "Hf–Cl, by 6%", "bader_charge_of_the_bound_molecule_e": -0.04, "binding_energy_eV": {"r²SCAN+rVV10": -1.32, "rev-vdW-DF2": -1.03, "optB88-vdW": -1.28, "HSE06-D3(BJ)": -1.36, "ωB97M-V": -1.44, "spread": "0.41 eV (31%)"}, "vibrations": "calculated", "desorption": {"log10_prefactor_per_second_at_250_C": 17.4, "log10_rate_constant_per_second": {"r²SCAN+rVV10": [3.0, 5.7, 7.6], "rev-vdW-DF2": [6.4, 8.5, 9.9], "optB88-vdW": [3.5, 6.2, 8.0], "HSE06-D3(BJ)": [2.5, 5.4, 7.3], "ωB97M-V": [1.6, 4.6, 6.7], "spread": [4.8, 3.9, 3.2]}}}, "fastest_reaction_by_r²SCAN+rVV10_at_250_C": {"equation": "O–H* + HfCl₄ → O–HfCl₃* + HCl", "sort": "exchange of its Cl with the face's O–H", "lengths_at_its_top_Å": {"O–H, parting": 1.39, "H–Cl, forming": 1.43, "Hf–O, forming": 2.1}, "reaction_energy_with_the_by_product_in_the_gas_eV": {"r²SCAN+rVV10": -0.56, "rev-vdW-DF2": -0.43, "optB88-vdW": -0.59, "HSE06-D3(BJ)": -0.66, "ωB97M-V": -0.67, "spread": "0.24 eV (43%)"}, "desorption_barrier_of_the_by_product_eV": {"r²SCAN+rVV10": 0.5, "rev-vdW-DF2": 0.4, "optB88-vdW": 0.49, "HSE06-D3(BJ)": 0.43, "ωB97M-V": 0.49, "spread": "0.10 eV (20%)"}, "vibrations": "calculated", "log10_prefactor_per_second_at_250_C": 12.5}}}, "inhibitor_on_the_clean_surfaces": {"oxidised Ru": {"cell": "1.57 nm², 132 atoms before the gas, 1×1 k-points and 540 eV", "doubts": ["Some of these results are doubtful; see the notes after them."], "whole_molecule": {"held_by": "1 bond between its O and the face's Ru and 2 hydrogen bonds between its H and the face's O", "shortest_distances_Å": {"its O to the face's Ru": 2.06, "its H to the face's O": 1.51}, "its_most_stretched_bond": "O–H, by 6%", "bader_charge_of_the_bound_molecule_e": 0.12, "binding_energy_eV": {"r²SCAN+rVV10": -2.25, "rev-vdW-DF2": -1.76, "optB88-vdW": -2.08, "spread": "0.49 eV (22%)"}, "vibrations": "calculated", "desorption": {"log10_prefactor_per_second_at_250_C": 20.8, "log10_rate_constant_per_second": {"r²SCAN+rVV10": [-0.3, 3.1], "rev-vdW-DF2": [0.6, 4.4, 7.1], "optB88-vdW": [-3.3, 1.3, 4.4]}}}, "fastest_reaction_by_r²SCAN+rVV10_at_250_C": {"equation": "OH* + BuPO₃H₂ → O₂P(OH)Bu* + H₂O (one of its paths)", "sort": "condensation of its O–H with the face's O–H group", "lengths_at_its_top_Å": {"O–H, parting": 0.98, "H–O, forming": 2.27, "Ru–O, forming": 2.45}, "reaction_energy_with_the_by_product_in_the_gas_eV": {"r²SCAN+rVV10": -1.04, "rev-vdW-DF2": -0.62, "optB88-vdW": -0.88, "spread": "0.42 eV (40%)"}, "desorption_barrier_of_the_by_product_eV": {"r²SCAN+rVV10": 1.47, "rev-vdW-DF2": 1.27, "optB88-vdW": 1.31, "spread": "0.20 eV (14%)"}, "vibrations": "calculated and estimated", "log10_prefactor_per_second_at_250_C": 13.2}, "other_reactions": [{"equation": "BuPO₃H₂ → O₂P(OH)Bu* + H*, by O–H scission", "doubts": ["Some of these results are doubtful; see the notes after them."], "r²SCAN+rVV10": {"reaction_energy_eV": -2.13}, "notes_on_the_results": {"doubts": ["At 250 °C its product mostly falls back.", "Another proposed path, which might be lower, came to nothing in DFT."]}}, {"equation": "OH* + BuPO₃H₂ → O₂P(OH)Bu* + H₂O (one of its paths)", "r²SCAN+rVV10": {"reaction_energy_with_the_by_product_in_the_gas_eV": -0.72}, "notes_on_the_results": {"doubts": ["No barrier was found."]}}], "notes_on_the_results": {"doubts": ["The search for poses also met a reacted state (BuPO₃H₂ → PC₄H₁₀O₃* + H*) at about -2.7 eV in r²SCAN+rVV10, below the bound molecule and every product on the surface that is given. No path to it is given, so the molecule may be held more firmly than these values and rates suggest."]}}, "SiO₂": {"cell": "1.45 nm², 101 atoms before the gas, 1×1 k-points and 540 eV", "whole_molecule": {"held_by": "2 hydrogen bonds between its O and the face's H and 2 hydrogen bonds between its H and the face's O", "shortest_distances_Å": {"its O to the face's H": 1.61, "its H to the face's O": 1.77}, "bader_charge_of_the_bound_molecule_e": 0.02, "binding_energy_eV": {"r²SCAN+rVV10": -1.62, "rev-vdW-DF2": -1.52, "optB88-vdW": -1.73, "HSE06-D3(BJ)": -1.7, "ωB97M-V": -1.57, "spread": "0.21 eV (13%)"}, "vibrations": "calculated", "desorption": {"log10_prefactor_per_second_at_250_C": 20.7, "log10_rate_constant_per_second": {"r²SCAN+rVV10": [2.3, 5.8, 8.2], "rev-vdW-DF2": [3.5, 6.8, 9.0], "optB88-vdW": [1.0, 4.8, 7.3], "HSE06-D3(BJ)": [1.3, 5.0, 7.5], "ωB97M-V": [2.9, 6.3, 8.6], "spread": [2.5, 2.0, 1.7]}}}, "fastest_reaction_by_r²SCAN+rVV10_at_250_C": {"equation": "OH* + BuPO₃H₂ → O₂P(OH)Bu* + H₂O", "sort": "condensation of its O–H with the face's O–H group", "lengths_at_its_top_Å": {"O–H, parting": 1.57, "Si–O, parting": 2.0, "H–O, forming": 1.0, "Si–O, forming": 1.71}, "reaction_energy_with_the_by_product_in_the_gas_eV": {"r²SCAN+rVV10": -0.85, "rev-vdW-DF2": -0.8, "optB88-vdW": -0.96, "HSE06-D3(BJ)": -0.97, "ωB97M-V": -0.88, "spread": "0.17 eV (20%)"}, "the_same_with_the_product_settled_to_a_lower_form_which_the_rates_do_not_use_eV": {"r²SCAN+rVV10": -1.06, "rev-vdW-DF2": -1.01, "optB88-vdW": -1.19, "HSE06-D3(BJ)": -1.18, "ωB97M-V": -1.04, "spread": "0.18 eV (17%)"}, "desorption_barrier_of_the_by_product_eV": {"r²SCAN+rVV10": 0.46, "rev-vdW-DF2": 0.36, "optB88-vdW": 0.41, "HSE06-D3(BJ)": 0.38, "ωB97M-V": 0.41, "spread": "0.10 eV (22%)"}, "vibrations": "calculated", "log10_prefactor_per_second_at_250_C": 12.1}, "other_reactions": [{"equation": "BuPO₃H₂ → O₂P(OH)Bu* + H*, by O–H scission, opening one of the face's Si–O bonds", "doubts": ["Some of these results are doubtful; see the notes after them."], "r²SCAN+rVV10": {"reaction_energy_eV": -1.45}, "notes_on_the_results": {"doubts": ["At 250 °C its product mostly falls back.", "Its top has no imaginary vibration among the atoms that were moved, so it's very flat, or needs more of the face to move.", "Its reaction energy is that of a lower form of the product, to which no way was calculated."]}}]}}, "inhibitor_layers": {"oxidised Ru": {"form": "a layer of PC₄H₁₀O₃ from BuPO₃H₂, held by O–Ru bonds, in place of some of the face's OH (BuPO₃H₂ + OH* → PC₄H₁₀O₃* + H₂O)", "doubts": ["Some of these results are doubtful; see the notes after them."], "molecules_in_the_cell": 6, "molecules_per_nm2": 3.8, "height_Å": 6.1, "bonds_to_the_face": {"O–Ru": {"for_each_molecule": 2.0, "mean_Å": 2.1}}, "hydrogen_bonds": {"its O–H to the face's O": {"for_each_molecule": 0.2, "mean_Å": 2.11}}, "share_of_the_face_hidden_from_above": 0.95, "widest_opening_from_above_Å": 1.2, "widest_opening_with_one_missing_Å": 2.9, "energy_of_adding_the_first_eV": {"r²SCAN+rVV10": -1.86, "rev-vdW-DF2": -1.62, "optB88-vdW": -1.79, "spread": "0.24 eV (13%)"}, "loss_by_heat": {"equation": "C₄H₁₀O₃P* → C₄H₁₀O₂P* + O*", "doubts": ["An acid's layer on a metal may also decompose by C–H scission, which wasn't searched, and so may go far sooner than this.", "Some of these results are doubtful; see the notes after them."], "reaction_energy_eV": {"r²SCAN+rVV10": 1.98, "rev-vdW-DF2": 1.67, "optB88-vdW": 1.67, "spread": "0.31 eV (16%)"}, "vibrations": "calculated and estimated", "notes_on_the_results": {"doubts": ["By r²SCAN+rVV10 at 250 °C its product mostly falls back, so its rate of crossing is an upper limit on its decomposing by this path.", "In C₄H₁₀O₃P* → C₄H₁₀O₂P* + O* nothing was followed to the gas. Its products lie where the path ended, which may be far above their lowest places. So the molecule may decompose nearly as fast as it crosses that top."]}}, "loss_by_H₂O": {"equation": "C₄H₁₀O₃P* + H₂O → BuPO₃H₂ + OH*", "doubts": ["An estimate of a top's vibrations is raised by 0.13 eV at 500 K, which is the median excess of the calculated ones in like losses.", "Some of these results are doubtful; see the notes after them."], "note": "In r²SCAN+rVV10 its top is crossed far faster than this, and the rate is set by the escape of what leaves.", "reaction_energy_with_the_by_product_adsorbed_eV": {"r²SCAN+rVV10": -0.62, "rev-vdW-DF2": -0.24, "optB88-vdW": -0.31, "spread": "0.38 eV (61%)"}, "vibrations": "calculated and estimated", "notes_on_the_results": {"doubts": ["This is of H₂O's binding. The face has rearranged under the bound molecule, in that 1 of its Ru–O bonds parted. The binding includes that, and no barrier to it was searched for.", "The layer is crowded, in that its weakest molecule gains 1.0 eV less than a lone one in r²SCAN+rVV10. Any one molecule's loss can relieve that, so a fast loss may only thin the layer."]}}, "notes_on_the_results": {"doubts": ["Its first molecule's energy is -1.86 eV in r²SCAN+rVV10, where the separate calculation of its reactions on the clean face gave -1.04, at another site or in another pose or cell.", "The layer with a hole lies 0.3 eV above the best packing of as many molecules, and one of its face's atoms is 1.4 Å from its place on the clean face. So the hole may be more reactive than a site that was never filled.", "The program warned of the cell with 3 molecules (changed order, unconfirmed state)."]}}, "SiO₂": {"form": "a layer of PC₄H₁₀O₃ from BuPO₃H₂, held by O–Si bonds, in place of some of the face's OH (BuPO₃H₂ + OH* → PC₄H₁₀O₃* + H₂O)", "molecules_in_the_cell": 5, "molecules_per_nm2": 3.4, "height_Å": 6.0, "bonds_to_the_face": {"O–Si": {"for_each_molecule": 1.0, "mean_Å": 1.62}}, "hydrogen_bonds": {"the face's O–H to its O": {"for_each_molecule": 0.2, "mean_Å": 1.59}, "its O–H to the face's O": {"for_each_molecule": 0.2, "mean_Å": 1.89}}, "share_of_the_face_hidden_from_above": 0.88, "widest_opening_with_one_missing_Å": 2.9, "face's_protons_left_in_the_cell": {"O–H": 1}, "energy_of_adding_the_first_eV": {"r²SCAN+rVV10": -1.03, "rev-vdW-DF2": -1.0, "optB88-vdW": -1.17, "HSE06-D3(BJ)": -1.16, "ωB97M-V": -1.01, "spread": "0.17 eV (17%)"}, "loss_by_heat": {"equation": "C₄H₁₀O₃P* + H* → BuPO₃H₂", "doubts": ["Some of these results are doubtful; see the notes after them."], "note": "In r²SCAN+rVV10 its top is crossed far faster than this, and the rate is set by the escape of what leaves.", "reaction_energy_with_the_by_product_in_the_gas_eV": {"r²SCAN+rVV10": 3.76, "rev-vdW-DF2": 3.46, "optB88-vdW": 3.73, "HSE06-D3(BJ)": 3.72, "ωB97M-V": 3.72, "spread": "0.30 eV (8%)"}, "vibrations": "calculated", "notes_on_the_results": {"doubts": ["The layer is crowded, in that its weakest molecule gains 0.4 eV less than a lone one in r²SCAN+rVV10. Any one molecule's loss can relieve that, so a fast loss may only thin the layer.", "At the end of the path of C₄H₁₀O₃P* + H* → BuPO₃H₂, what should leave has given a proton away, and is still bonded to the face's Si. So that state isn't the equation's products, and no energy is given for those on the surface."]}}, "loss_by_H₂O": {"equation": "C₄H₁₀O₃P* + H₂O → BuPO₃H₂ + OH*", "doubts": ["Some of these results are doubtful; see the notes after them."], "vibrations": "calculated", "notes_on_the_results": {"doubts": ["One of its bonds parts where no saddle was located, so its saddle is that of another stage.", "The layer is crowded, in that its weakest molecule gains 0.4 eV less than a lone one in r²SCAN+rVV10. Any one molecule's loss can relieve that, so a fast loss may only thin the layer."]}}}}, "precursor_on_a_full_layer": {"oxidised Ru": {"cell": "1.57 nm², with 228 atoms in the slab and its layer, 1×1 k-points and a cutoff of 540 eV", "doubts": ["Some of these results are doubtful; see the notes after them."], "not_searched": ["The layer leaves no site for exchange of its Cl with the face's O–H."], "whole_molecule": {"held_by": "bonding of its Hf to an inhibitor's O and hydrogen bonding of its Cl to an inhibitor's H", "shortest_distances_Å": {"its Cl to an inhibitor's H": 2.01, "its Hf to an inhibitor's O": 2.13}, "height_of_its_Hf_above_the_undisturbed_layer's_highest_heavy_atom_Å": -2.0, "bader_charge_of_the_bound_molecule_e": -0.09, "binding_energy_eV": {"r²SCAN+rVV10": -1.58, "rev-vdW-DF2": -1.03, "optB88-vdW": -1.41, "spread": "0.55 eV (35%)"}, "vibrations": "estimated", "desorption": {"log10_prefactor_per_second_at_250_C": 18.7, "log10_rate_constant_per_second": {"r²SCAN+rVV10": [1.5, 4.8, 7.0], "rev-vdW-DF2": [8.0, 10.0, 11.4], "optB88-vdW": [3.5, 6.4, 8.4], "spread": [6.5, 5.2, 4.4]}}}, "fastest_reaction_by_r²SCAN+rVV10_at_250_C": {"equation": "[C₄H₁₀O₃P]H* + HfCl₄ → [C₄H₁₀O₃P]HfCl₃* + HCl, where the inhibitor's group is in square brackets", "sort": "an attack at the inhibitor's own O–H", "lengths_at_its_top_Å": {"O–H, parting": 1.3, "H–Cl, forming": 1.46, "Hf–O, forming": 2.18}, "vibrations": "estimated", "log10_prefactor_per_second_at_250_C": 13.1}, "notes_on_the_results": {"doubts": ["A proton of the surface has already moved in the bound state, from which no path was searched, so a barrier from it is an upper limit, and a rate that waits on it a lower one.", "Other bonds changed too, or an inhibitor was pushed up, and the energies include that."]}}, "SiO₂": {"cell": "1.45 nm², with 181 atoms in the slab and its layer, 1×1 k-points and a cutoff of 540 eV", "doubts": ["Some of these results are doubtful; see the notes after them."], "whole_molecule": {"held_by": "bonding of its Hf to an inhibitor's O and hydrogen bonding of its Cl to an inhibitor's H", "shortest_distances_Å": {"its Cl to an inhibitor's H": 2.11, "its Hf to an inhibitor's O": 2.06}, "height_of_its_Hf_above_the_undisturbed_layer's_highest_heavy_atom_Å": -3.4, "bader_charge_of_the_bound_molecule_e": -0.12, "binding_energy_eV": {"r²SCAN+rVV10": -2.01, "rev-vdW-DF2": -1.62, "optB88-vdW": -1.96, "HSE06-D3(BJ)": -2.02, "ωB97M-V": -2.24, "spread": "0.62 eV (31%)"}, "vibrations": "estimated", "desorption": {"log10_prefactor_per_second_at_250_C": 17.2, "log10_rate_constant_per_second": {"r²SCAN+rVV10": [-6.1, -1.7, 1.4], "rev-vdW-DF2": [-1.5, 2.1, 4.5], "optB88-vdW": [-5.5, -1.2, 1.8], "HSE06-D3(BJ)": [-6.2, -1.7, 1.3], "ωB97M-V": [-8.8, -3.8, -0.5], "spread": [7.3, 5.9, 5.0]}}}, "other_reactions": [{"equation": "O–H* + HfCl₄ → O–HfCl₃* + HCl", "doubts": ["Some of these results are doubtful; see the notes after them."], "notes_on_the_results": {"doubts": ["Its saddle wasn't followed down to the reactants and the products.", "In DFT its products didn't keep the equation's bonds while they lay together on the surface, so only their energy apart is given.", "Other bonds changed too, or an inhibitor was pushed up, and the energies include that."]}}], "notes_on_the_results": {"doubts": ["A proton of the surface has already moved in the bound state, from which no path was searched, so a barrier from it is an upper limit, and a rate that waits on it a lower one.", "Other bonds changed too, or an inhibitor was pushed up, and the energies include that."]}}}, "precursor_on_a_layer_with_one_molecule_missing": {"oxidised Ru": {"cell": "1.57 nm², with 212 atoms in the slab and its layer, 1×1 k-points and a cutoff of 540 eV", "doubts": ["Some of these results are doubtful; see the notes after them."], "whole_molecule": {"held_by": "bonding of its Hf to an inhibitor's O, hydrogen bonding of its Cl to an inhibitor's H and hydrogen bonding of its Cl to the face's H", "shortest_distances_Å": {"its Cl to the face's H": 2.41, "its Cl to an inhibitor's H": 2.04, "its Hf to an inhibitor's O": 2.0}, "bader_charge_of_the_bound_molecule_e": -0.1, "binding_energy_eV": {"r²SCAN+rVV10": -1.81, "rev-vdW-DF2": -1.24, "optB88-vdW": -1.54, "spread": "0.57 eV (31%)"}, "vibrations": "estimated", "desorption": {"log10_prefactor_per_second_at_250_C": 18.7, "log10_rate_constant_per_second": {"r²SCAN+rVV10": [-1.8, 4.8], "rev-vdW-DF2": [5.0, 7.7, 9.4], "optB88-vdW": [1.4, 4.7, 7.0]}}}, "fastest_reaction_by_r²SCAN+rVV10_at_250_C": {"equation": "[C₄H₉O₃P]H* + HfCl₄ → [C₄H₉O₃P]HfCl₃* + HCl, where the inhibitor's group is in square brackets", "doubts": ["Some of these results are doubtful; see the notes after them."], "sort": "an attack at the inhibitor's own O–H", "lengths_at_its_top_Å": {"O–H, parting": 1.21, "H–Cl, forming": 1.54, "Hf–O, forming": 2.43}, "reaction_energy_with_the_by_product_in_the_gas_eV": {"r²SCAN+rVV10": -1.79, "rev-vdW-DF2": -1.22, "optB88-vdW": -1.51, "spread": "0.57 eV (32%)"}, "desorption_barrier_of_the_by_product_eV": "The products lie under 0.1 eV higher apart than where the path ended, which may be a strained state.", "vibrations": "estimated", "log10_prefactor_per_second_at_250_C": 13.1, "notes_on_the_results": {"doubts": ["The search met a form of the layer that lies 0.59 eV below the one that it was given, and its energies count from that.", "Other bonds changed too, or an inhibitor was pushed up, and the energies include that."]}}, "other_reactions": [{"equation": "O–H* + HfCl₄ → O–HfCl₃* + HCl", "doubts": ["Some of these results are doubtful; see the notes after them."], "r²SCAN+rVV10": {"reaction_energy_with_the_by_product_in_the_gas_eV": -0.83}, "notes_on_the_results": {"doubts": ["Its saddle wasn't followed down to the reactants and the products.", "The search met a form of the layer that lies 0.54 eV below the one that it was given, and its energies count from that.", "Other bonds changed too, or an inhibitor was pushed up, and the energies include that."]}}], "notes_on_the_results": {"doubts": ["A proton of the surface has already moved in the bound state, from which no path was searched, so a barrier from it is an upper limit, and a rate that waits on it a lower one.", "The search met a form of the layer that lies 0.54 eV below the one that it was given, and its energies count from that.", "Other bonds changed too, or an inhibitor was pushed up, and the energies include that."]}}, "SiO₂": {"cell": "1.45 nm², with 165 atoms in the slab and its layer, 1×1 k-points and a cutoff of 540 eV", "whole_molecule": {"held_by": "bonding of its Hf to an inhibitor's O, hydrogen bonding of its Cl to an inhibitor's H and hydrogen bonding of its Cl to the face's H", "shortest_distances_Å": {"its Cl to an inhibitor's H": 2.13, "its Hf to an inhibitor's O": 2.1}, "height_of_its_Hf_above_the_undisturbed_layer's_highest_heavy_atom_Å": -3.0, "bader_charge_of_the_bound_molecule_e": -0.1, "binding_energy_eV": {"r²SCAN+rVV10": -2.31, "rev-vdW-DF2": -1.99, "optB88-vdW": -2.47, "HSE06-D3(BJ)": -2.4, "ωB97M-V": -2.63, "spread": "0.64 eV (28%)"}, "vibrations": "estimated", "desorption": {"log10_prefactor_per_second_at_250_C": 18.0, "log10_rate_constant_per_second": {"r²SCAN+rVV10": [-9.6, -4.3, -0.8], "rev-vdW-DF2": [-5.8, -1.3, 1.8], "optB88-vdW": [-11.6, -5.9, -2.1], "HSE06-D3(BJ)": [-10.7, -5.2, -1.5], "ωB97M-V": [-13.4, -7.4, -3.3], "spread": [7.6, 6.1, 5.1]}}}, "other_reactions": [{"equation": "O–H* + HfCl₄ → O–HfCl₃* + HCl", "r²SCAN+rVV10": {"reaction_energy_with_the_by_product_in_the_gas_eV": -0.95}}]}}, "run_times": {"about": "Measured hours of all the calculations that this pair draws on, most of which other records share. A card is a GPU.", "programs": ["dft", "dft", "PET-MAD-S 1.6.0", "PET-OMat-S 1.0.0", "dft-python", "simple-dftd3 1.7"], "r²SCAN+rVV10": {"core_hours": 5424.99, "card_hours": 4.04}, "rev-vdW-DF2": {"core_hours": 319.1}, "optB88-vdW": {"core_hours": 330.23}, "HSE06-D3(BJ)": {"core_hours": 2.61, "card_hours": 0.23}, "ωB97M-V": {"core_hours": 3.66, "card_hours": 0.49}, "searches, and other runs": {"core_hours": 2851.73, "card_hours": 0.29}}}